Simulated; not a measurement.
{"formula": "FePdAu", "space_group": "C2/m", "property": "magnetic ground state among collinear orders", "method": {"name": "r²SCAN", "program": "dft", "known_error": "On metals of V to Ni other than oxides and halides in our tests, it told rightly whether a magnet has a net moment or is an antiferromagnet in 82 of 96, made strong magnets' net moments 14% too large on average, and gave moments to 13 of 22 that have no magnetic order. Its competing phases and elements may have used any of our builds. Put on one zero, their energies agreed within 0.13 meV per atom in nine of ten, but about one magnetic run in fifty ended in another state."}, "notes": ["The moments are spins alone, and a site's is that within a sphere whose radius is about 0.4 of its atom's shortest bond.", "The values with spin–orbit coupling rest on a further run, with no atom moved and the spins started along c. All the others leave it out.", "Moments that are too large can reverse the polarisation's sign, as they do in iron.", "r²SCAN puts the magnetic metals Cr, Fe and Co too low in energy beside many of their compounds, so one that has been made can seem unstable, most of all where that element is among its competing phases.", "In our tests r²SCAN made most magnetic metals' net moments too large, a few by over half. A weak moment can be several times too large, and even a large one may not be real."], "caution": "Some of these results are doubtful; see the notes after them.", "values": {"magnetic_order": "ferromagnetic", "kind_of_order_is_decided_in_this_method": true, "net_moment_μB_per_formula_unit": 3.58, "magnetisation_T": 0.92, "site_moments_μB": {"Fe": 3.28, "Pd": 0.31, "Au": 0.04}, "spin_polarisation_at_fermi_level_percent": -42, "with_spin_orbit": {"sizes_of_spin_moments_μB": {"Fe": 3.28, "Pd": 0.31}, "net_spin_moment_μB_per_formula_unit": 3.58}, "without_it_on_the_same_k_points": {"sizes_of_spin_moments_μB": {"Fe": 3.28, "Pd": 0.31}, "net_spin_moment_μB_per_formula_unit": 3.58}, "list_of_orders_from_another_structure_or_filling": [{"order": "parallel spins", "energy_meV_per_magnetic_atom": 0}, {"order": "spins opposed in half of the Fe–Fe pairs at 2.78 Å, none at 2.91 Å and half at 5.98 Å", "energy_meV_per_magnetic_atom": 3.0}, {"order": "spins opposed in none of the Fe–Fe pairs at 2.78 Å, none at 2.91 Å and all at 5.98 Å", "energy_meV_per_magnetic_atom": 9.0}, {"order": "spins opposed in all of the Fe–Fe pairs at 2.78 Å, none at 2.91 Å and all at 5.98 Å", "energy_meV_per_magnetic_atom": 69}]}, "structure": {"cell": {"a": 14.004, "b": 2.881, "c": 4.537, "beta": 95.43}, "sites": [["Fe", "4i", 0.0583, 0, 0.2097], ["Pd", "4i", 0.4092, 0, 0.2895], ["Au", "4i", 0.2807, 0, 0.7582]], "relaxed_in": "r²SCAN", "starting_structure": "a calculated one from the Alexandria database"}, "ground_state": {"method": "r²SCAN", "program": "dft", "energy_above_hull_meV_per_atom": 59}, "notes_on_the_results": {"notes": ["By their coarse meshes of k-points, the list's energies can be several meV off.", "The runs in the list of orders had another structure, spin state or filling of the orbitals than the ground state, so their energies don't measure the coupling of its spins.", "The polarisation is averaged over about 0.1 eV, and is negative since it favours the minority spin.", "The crystal's relaxation began in space group Cmcm with 6 atoms in the primitive cell, and didn't keep that symmetry.", "This is the lowest state found from 20 collinear starts. The list's distances and energies, per Fe, are from rougher runs with fewer k-points, on one structure from earlier in the search, far from the final one. With the two compared states relaxed and with the full k-points, the best other state lies 18.4 meV per Fe higher. The list leaves out further states, from +71 up.", "Parallel spins gain 27 meV per Fe by a distortion that changes the crystal's symmetry, to which an opposed order led.", "Another order, which lay 9.0 meV per Fe above parallel spins in the rougher runs, has no final run on this state's structure. So their lead may be smaller."]}}